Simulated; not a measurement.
{"formula": "NaH2PO4·H2O", "space_group": "Pna2_1", "property": "dielectric response", "method": {"name": "r²SCAN perturbation theory, at 0 K", "program": "dft"}, "notes": ["Any group that turns in the real crystal, and would add to the static permittivity, is held here in one orientation.", "The indices and the reflectance, at normal incidence, hold well below the gap and above the vibrations, and the polarisability is by Clausius and Mossotti's relation. A single permittivity is a mean over directions, and the single index and the reflectance follow from the mean electronic permittivity. The principal indices are listed lowest first, and the birefringence is their spread.", "Tensors have x along a and y in the plane of a and b, and a Born tensor is that of the atom at its site's listed position, with a row for each direction of the field. An element's sites are numbered in the structure's order.", "The listed frequencies are harmonic, at Γ and transverse, with each degenerate set given once. Stability away from Γ wasn't calculated.", "The static permittivity is for a cell that keeps its shape, so it leaves out any part from a piezoelectric strain.", "The remaining notes are on the crystal's structure and ground state.", "The gap in r²SCAN is typically 20 to 30% too narrow, by our tests."], "caution": "Some of these results are doubtful; see the notes after them.", "structure": {"cell": {"a": 7.567, "b": 7.823, "c": 7.344}, "sites": [["Na", "4a", 0.0015, 0.0154, 0], ["H", "4a", 0.0521, 0.3913, 0.0197], ["H", "4a", 0.1929, 0.7323, 0.7712], ["H", "4a", 0.2128, 0.6607, 0.1347], ["H", "4a", 0.2226, 0.4086, 0.2571], ["P", "4a", 0.1251, 0.3765, 0.7354], ["O", "4a", 0.0425, 0.5462, 0.1546], ["O", "4a", 0.076, 0.2984, 0.9281], ["O", "4a", 0.1657, 0.2119, 0.6195], ["O", "4a", 0.163, 0.8534, 0.7687], ["O", "4a", 0.2202, 0.9953, 0.2471]], "relaxed_in": "r²SCAN", "starting_structure": "a calculated one from the Materials Project"}, "values": {"static_permittivity": 5.16, "electronic_permittivity": 2.2, "ionic_permittivity": 2.96, "refractive_index": 1.48, "principal_refractive_indices": [1.462, 1.493, 1.495], "birefringence": 0.033, "reflectance_below_the_gap": 0.038, "electronic_polarisability_Å3_per_formula_unit": 7.42, "static_permittivity_tensor": [[5.22, 0, 0], [0, 4.74, 0], [0, 0, 5.52]], "electronic_permittivity_tensor": [[2.23, 0, 0], [0, 2.24, 0], [0, 0, 2.14]], "born_charges_e": [{"site": "Na", "mean": 1.11, "tensor": [[1.15, -0.01, 0.08], [0.01, 1.11, -0.08], [0, -0.09, 1.09]]}, {"site": "H1", "mean": 0.79, "tensor": [[0.36, -0.22, -0.18], [-0.12, 0.9, 0.57], [-0.15, 0.82, 1.1]]}, {"site": "H2", "mean": 0.52, "tensor": [[0.27, 0.03, 0.02], [-0.06, 0.89, 0.04], [0.01, 0.04, 0.42]]}, {"site": "H3", "mean": 0.83, "tensor": [[1.41, 0.65, -0.08], [0.72, 0.74, -0.08], [0, -0.03, 0.33]]}, {"site": "H4", "mean": 0.5, "tensor": [[0.56, -0.27, 0.12], [-0.26, 0.52, -0.12], [0.1, -0.08, 0.41]]}, {"site": "P", "mean": 3.14, "tensor": [[3.37, -0.37, -0.01], [0.01, 2.98, 0.24], [0.18, -0.15, 3.07]]}, {"site": "O1", "mean": -1.71, "tensor": [[-2.24, 0.27, 0.41], [0.16, -1.51, -0.26], [0.42, -0.52, -1.37]]}, {"site": "O2", "mean": -1.4, "tensor": [[-0.93, 0.05, 0.28], [-0.01, -1.2, -0.11], [0.29, -0.05, -2.07]]}, {"site": "O3", "mean": -1.43, "tensor": [[-1.54, 0.68, 0.19], [0.53, -1.75, -0.44], [0.08, -0.38, -1.01]]}, {"site": "O4", "mean": -0.95, "tensor": [[-0.8, -0.15, 0.02], [-0.14, -1.13, 0.04], [0.03, 0.01, -0.92]]}, {"site": "O5", "mean": -1.41, "tensor": [[-1.61, 0.28, 0.02], [0.35, -1.55, -0.11], [0.04, -0.01, -1.06]]}], "infrared_active_frequencies_cm-1": [79, 87, 98, 101, 107, 108, 109, 120, 121, 135, 136, 140, 146, 149, 155, 163, 165, 169, 176, 177, 181, 191, 192, 194, 204, 207, 213, 215, 233, 236, 244, 251, 269, 378, 381, 388, 391, 419, 425, 489, 495, 497, 512, 513, 514, 529, 544, 552, 554, 562, 568, 598, 606, 631, 665, 669, 692, 875, 890, 893, 894, 899, 908, 937, 940, 947, 968, 972, 975, 989, 1048, 1097, 1168, 1172, 1177, 1265, 1269, 1292, 1294, 1310, 1312, 1687, 1689, 1699, 2799, 2806, 2829, 2916, 2987, 3029, 3563, 3563, 3570, 3627, 3628, 3634], "permittivity_that_each_adds": [0.02, 0.0, 0.08, 0.01, 0.02, 0.26, 0.02, 0.09, 0.01, 0.01, 0.16, 0.05, 0.2, 0.02, 0.0, 0.1, 0.0, 0.0, 0.03, 0.1, 0.04, 0.0, 0.09, 0.01, 0.0, 0.19, 0.17, 0.03, 0.02, 0.01, 0.0, 0.11, 0.03, 0.01, 0.01, 0.01, 0.0, 0.06, 0.0, 0.0, 0.0, 0.01, 0.08, 0.02, 0.12, 0.02, 0.0, 0.01, 0.01, 0.0, 0.01, 0.01, 0.01, 0.0, 0.0, 0.19, 0.0, 0.0, 0.0, 0.0, 0.01, 0.01, 0.01, 0.01, 0.01, 0.0, 0.0, 0.05, 0.04, 0.01, 0.03, 0.04, 0.05, 0.0, 0.01, 0.03, 0.0, 0.0, 0.0, 0.01, 0.0, 0.0, 0.0, 0.0, 0.01, 0.04, 0.04, 0.02, 0.01, 0.0, 0.0, 0.01, 0.0, 0.0, 0.01, 0.01], "other_optical_frequencies_cm-1": [61, 80, 90, 109, 130, 153, 162, 166, 200, 206, 239, 241, 389, 404, 497, 503, 536, 548, 608, 658, 889, 904, 945, 950, 1063, 1184, 1272, 1307, 1701, 2850, 2957, 3569, 3638], "highest_polar_longitudinal_frequency_cm-1": 3655}, "measured": ["Measured: refractive index 1.4852 (orthorhombic, single listed value).", "Measured: refractive index 1.456.", "Measured on NaPO3(H2O)2 (triclinic): size of the birefringence 0.009 (at 589 nm)."], "ground_state": {"method": "r²SCAN", "program": "dft", "energy_above_hull_meV_per_atom": 1, "magnetic_order": "none"}, "notes_on_the_results": {"notes": ["Of the 2.96 that the ions add to the mean permittivity, 0.26 comes from the vibration at 108 cm⁻¹ (kinetic energy 57% O and 34% Na). The polar vibrations' mean frequency, weighted by what each adds and taken over inverse squares, is 181 cm⁻¹.", "The lowest optical vibration's kinetic energy is 77% O and 14% P, and the highest one's 93% H.", "A proton lies in a short hydrogen bond, which harmonic vibrations describe poorly.", "The remaining notes are on the crystal's structure and ground state.", "Learned potentials relaxed some other structures of this formula and put them higher, and DFT didn't calculate them, so one may still be lower."], "on_the_method": {"known_error": "In our tests against measurements, in r²SCAN, electronic permittivities of main-group and closed-shell compounds were typically 4% too high (65 crystals), and static ones under 20 were 4% off (85, mostly measured at room temperature), but no tested crystal was molecular or hydrogen-bonded."}}, "run_times": {"this_property": ["r²SCAN DFPT Γ-point phonons, permittivity and Born charges with their ground state (44 atoms, 3×3×3 k-mesh, further k-points of its own for the field's response): 3.3 min on 16 vCPUs (Intel Xeon)."]}}